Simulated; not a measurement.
{"formula": "ScSnTe", "space_group": "P4/nmm", "property": "band gap", "method": {"name": "HSE06, without phonons or spin–orbit coupling, but for the values that name the coupling", "program": "dft", "known_error": "In our tests HSE06 closed several narrow gaps, of up to 0.3 eV, and an optical one of 0.75 eV. A zero can also be false where the real crystal has a lower symmetry."}, "notes": ["The calculation keeps the crystal's symmetry, so it could miss a gap that needs orbitals or charges to order, or atoms to pair."], "values": {"band_gap_eV": 0.0, "band_gap_with_spin_orbit_eV": 0.0}, "structure": {"origin_choice": 2, "cell": {"a": 4.076, "c": 8.995}, "sites": [["Sc", "2c", 0.25, 0.25, 0.2788], ["Sn", "2a", 0.75, 0.25, 0], ["Te", "2c", 0.25, 0.25, 0.6234]], "relaxed_in": "r²SCAN+rVV10", "starting_structure": "a calculated one from the Alexandria database"}, "ground_state": {"method": "r²SCAN+rVV10", "program": "dft", "energy_above_hull_meV_per_atom": 83, "band_gap_eV": 0.0, "band_gap_with_spin_orbit_eV": 0.0, "magnetic_order": "none"}, "notes_on_the_results": {"notes": ["When HSE06 is made self-consistent with spin–orbit coupling, there is still no gap."]}, "run_times": {"this_property": ["HSE06 single point with band energies (6 atoms, 147 k-points, bands at 10 k-points): 20 s on 16 vCPUs (AMD EPYC).", "r²SCAN+SOC single point with band energies (6 atoms, 192 k-points, with a search for the band edges over many further k-points): 9 s on 16 vCPUs (AMD EPYC).", "HSE06+SOC single point with band energies (6 atoms, 147 k-points, bands at 2 k-points): 2.5 min on 16 vCPUs (AMD EPYC).", "r²SCAN single point, 2 runs (6 atoms): 5 s (64 k-points) and 12 s (576 k-points) on 4 vCPUs (AMD EPYC).", "r²SCAN single point with band energies (6 atoms, 294 k-points, bands at 148 k-points): 15 s on 4 vCPUs (AMD EPYC).", "Together these used 51 vCPU-minutes."]}}